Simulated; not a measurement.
{"formula": "Y3PtAl3Ge2", "space_group": "P-62m", "property": "electric field gradients and quadrupole couplings", "method": {"name": "r²SCAN", "program": "dft", "known_error": "These runs use's own PAW data, which differ from the ground state's."}, "notes": ["The gradients are for atoms at rest. Vzz is the tensor's principal value of largest size. A coupling is the size of eQVzz/h, for the isotope's tabulated quadrupole moment Q (Stone, IAEA, INDC(NDS)-0833, 2021).", "Spin–orbit coupling is left out, which can move the gradients at and beside Pt. In our tests it moved some heavy elements' by next to nothing, and Bi's in Bi₂Se₃ by over half.", "We haven't compared a gradient at Pt with measurement, so the known error doesn't cover it."], "caution": "Some of these results are doubtful; see the notes after them.", "values": {"sites": {"Y": {"Vzz_1e21_V_per_m2": 0.95, "asymmetry": 0.57}, "Pt": {"Vzz_1e21_V_per_m2": -1.19, "asymmetry": 0.0, "Vzz_axis": "along c"}, "Al": {"Vzz_1e21_V_per_m2": -1.93, "asymmetry": 0.15, "isotope": "27Al", "quadrupole_coupling_size_MHz": 6.84, "highest_NQR_line_MHz": 2.04}, "Ge": {"Vzz_1e21_V_per_m2": -10.8, "asymmetry": 0.0, "isotope": "73Ge", "quadrupole_coupling_size_MHz": 51.0, "highest_NQR_line_MHz": 8.49}}}, "structure": {"cell": {"a": 6.973, "c": 4.227}, "sites": [["Y", "3f", 0.4147, 0, 0], ["Pt", "1a", 0, 0, 0], ["Al", "3g", 0.7693, 0, 0.5], ["Ge", "2d", "1/3", "2/3", 0.5]], "relaxed_in": "r²SCAN", "starting_structure": "a calculated one from the Open Quantum Materials Database"}, "ground_state": {"method": "r²SCAN", "program": "dft", "energy_above_hull_meV_per_atom": 0, "magnetic_order": "none"}, "notes_on_the_results": {"notes": ["By Löwdin's projections in the DFT code, Pt's d orbitals hold 8.95 electrons, and dxy + dx²−y² − (dxz + dyz)/2 − dz² is +0.09, with z along the axis of Vzz. These counts move charge from anions to cations, so they compare only between sites with like neighbours, and to about 0.03 electron. A positive imbalance makes Vzz more positive, but uneven p orbitals, which aren't counted, often outweigh it.", "The gradient at Pt is what is left of large parts that cancel.", "At Y, Al and Ge, a coarser mesh of k-points may change the gradient by up to a quarter, or by 0.04 × 10²¹ V/m² where it is small."]}, "run_times": {"this_property": ["r²SCAN single point with electric field gradients (9 atoms, 2,736 k-points): 37 s on 4 vCPUs (Intel Xeon).", "r²SCAN single point with electric field gradients on a coarser k-mesh as a check (9 atoms, 1,215 k-points): 52 s on 4 vCPUs (Intel Xeon).", "r²SCAN single point (9 atoms, 588 k-points): 27 s on 4 vCPUs (AMD EPYC).", "Together these used 7.7 vCPU-minutes."]}}